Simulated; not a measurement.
{"series": "Ions by the loss of O from Si(O)X2, in the gas", "what_changes": "the ligand X", "about": "These values are gathered from the members' own records, and the series may have further members that aren't given here. A pair of members is compared in the methods that have both. The methods disagree on it if two put it in opposite orders, each by more than any stated margin, and it's otherwise too close to tell if one is within that margin. Signs are counted likewise. A percentage is null where the mean size is within the margin. Agreement between methods doesn't show that they're right.", "quantities": [{"quantity": "the threshold at 0 K of dissociative attachment, with the electron on what is lost, in eV", "methods_and_checks": ["A threshold is the least energy that an electron has to bring for the parts at rest, with no barrier or resonance calculated, and a negative one means that the step gives out energy. Single points in PySCF, in a triple-zeta basis with diffuse functions (quadruple zeta for CCSD(T)), on ωB97X-D3(BJ) structures, with a shared spin–orbit shift and, unless the value is vertical, zero-point energy. A member may never have been made. Each ion has the lowest form that any start reached. Other isomers weren't searched for, and may lie lower. Thresholds of attachment aren't checked against measurements."], "members": [{"member": "e⁻ + Si(O)H2 → SiH2 + O⁻ (X = H)", "ωB97M-V": 4.72, "PBE0-D3(BJ)": 4.78, "r²SCAN-D4": 4.95, "B2GP-PLYP-D3(BJ)": 4.93, "CCSD(T)": 4.85}, {"member": "e⁻ + Si(O)Me2 → SiMe2 + O⁻ (X = Me)", "ωB97M-V": 5.06, "PBE0-D3(BJ)": 5.11, "r²SCAN-D4": 5.26, "B2GP-PLYP-D3(BJ)": 5.23, "CCSD(T)": 5.15}, {"member": "e⁻ + SiOF2 → SiF2 + O⁻ (X = F)", "ωB97M-V": 3.62, "PBE0-D3(BJ)": 3.75, "r²SCAN-D4": 3.93, "B2GP-PLYP-D3(BJ)": 3.86, "CCSD(T)": 3.84}, {"member": "e⁻ + SiOCl2 → SiCl2 + O⁻ (X = Cl)", "ωB97M-V": 3.88, "PBE0-D3(BJ)": 3.97, "r²SCAN-D4": 4.14, "B2GP-PLYP-D3(BJ)": 4.09, "CCSD(T)": 4.07}, {"member": "e⁻ + SiOBr2 → SiBr2 + O⁻ (X = Br)", "ωB97M-V": 3.88, "PBE0-D3(BJ)": 3.95, "r²SCAN-D4": 4.11, "B2GP-PLYP-D3(BJ)": 4.08, "CCSD(T)": 4.06}, {"member": "e⁻ + SiOI2 → SiI2 + O⁻ (X = I)", "ωB97M-V": 3.94, "PBE0-D3(BJ)": 3.99, "r²SCAN-D4": 4.15, "B2GP-PLYP-D3(BJ)": 4.14, "CCSD(T)": 4.1}, {"member": "e⁻ + SiO(OH)2 → Si(OH)2 + O⁻ (X = OH, hydroxo)", "ωB97M-V": 4.15, "PBE0-D3(BJ)": 4.24, "r²SCAN-D4": 4.39, "B2GP-PLYP-D3(BJ)": 4.35, "CCSD(T)": 4.32}], "agreement": {"margin": 0.05, "all methods": {"on_each_member's_sign": {"agree": 7, "disagree": 0}, "on_each_pair's_order": {"agree": 18, "disagree": 0, "too_close_to_tell": 3}}, "PBE0-D3(BJ) against ωB97M-V": {"on_each_member's_sign": {"agree": 7, "disagree": 0}, "on_each_pair's_order": {"agree": 18, "disagree": 0, "too_close_to_tell": 3}, "mean_difference": 0.0771, "mean_absolute_difference_as_percent_of_the_mean_size": 1.8, "mean_absolute_difference_in_changes_between_members_as_percent_of_their_mean_size": 5.6}, "r²SCAN-D4 against ωB97M-V": {"on_each_member's_sign": {"agree": 7, "disagree": 0}, "on_each_pair's_order": {"agree": 18, "disagree": 0, "too_close_to_tell": 3}, "mean_difference": 0.24, "mean_absolute_difference_as_percent_of_the_mean_size": 5.7, "mean_absolute_difference_in_changes_between_members_as_percent_of_their_mean_size": 7.0}, "B2GP-PLYP-D3(BJ) against ωB97M-V": {"on_each_member's_sign": {"agree": 7, "disagree": 0}, "on_each_pair's_order": {"agree": 19, "disagree": 0, "too_close_to_tell": 2}, "mean_difference": 0.204, "mean_absolute_difference_as_percent_of_the_mean_size": 4.9, "mean_absolute_difference_in_changes_between_members_as_percent_of_their_mean_size": 3.8}, "CCSD(T) against ωB97M-V": {"on_each_member's_sign": {"agree": 7, "disagree": 0}, "on_each_pair's_order": {"agree": 18, "disagree": 0, "too_close_to_tell": 3}, "mean_difference": 0.163, "mean_absolute_difference_as_percent_of_the_mean_size": 3.9, "mean_absolute_difference_in_changes_between_members_as_percent_of_their_mean_size": 8.5}}}, {"quantity": "the threshold at 0 K of dissociative ionisation, in eV", "methods_and_checks": ["A threshold is the least energy that an electron has to bring for the parts at rest, with no barrier or resonance calculated, and a negative one means that the step gives out energy. Single points in PySCF, in a triple-zeta basis with diffuse functions (quadruple zeta for CCSD(T)), on ωB97X-D3(BJ) structures, with a shared spin–orbit shift and, unless the value is vertical, zero-point energy. A member may never have been made. Each ion has the lowest form that any start reached. Other isomers weren't searched for, and may lie lower. The check that follows covers only the members that are marked as within it. On 16 measured thresholds of dissociative ionisation (of halomethanes, three hydrides and three carbonyls), ωB97M-V is off by a mean of 0.25 eV (2.1%), which passes the limit of 3% that was set beforehand, as do its trends."], "members": [{"member": "e⁻ + Si(O)H2 → SiH2⁺ + O + 2 e⁻ (X = H)", "ωB97M-V": 15.24, "PBE0-D3(BJ)": 15.08, "r²SCAN-D4": 15.31, "B2GP-PLYP-D3(BJ)": 15.21, "CCSD(T)": 15.35}, {"member": "e⁻ + Si(O)Me2 → SiMe2⁺ + O + 2 e⁻ (X = Me)", "ωB97M-V": 14.27, "PBE0-D3(BJ)": 14.04, "r²SCAN-D4": 14.23, "B2GP-PLYP-D3(BJ)": 14.24, "CCSD(T)": 14.39}, {"member": "e⁻ + SiOF2 → SiF2⁺ + O + 2 e⁻ (X = F)", "ωB97M-V": 15.88, "PBE0-D3(BJ)": 15.73, "r²SCAN-D4": 15.86, "B2GP-PLYP-D3(BJ)": 15.87, "CCSD(T)": 16.0}, {"member": "e⁻ + SiOCl2 → SiCl2⁺ + O + 2 e⁻ (X = Cl)", "ωB97M-V": 14.97, "PBE0-D3(BJ)": 14.79, "r²SCAN-D4": 14.95, "B2GP-PLYP-D3(BJ)": 14.97, "CCSD(T)": 15.09}, {"member": "e⁻ + SiOBr2 → SiBr2⁺ + O + 2 e⁻ (X = Br)", "ωB97M-V": 14.63, "PBE0-D3(BJ)": 14.42, "r²SCAN-D4": 14.59, "B2GP-PLYP-D3(BJ)": 14.6, "CCSD(T)": 14.72}, {"member": "e⁻ + SiOI2 → SiI2⁺ + O + 2 e⁻ (X = I)", "ωB97M-V": 14.17, "PBE0-D3(BJ)": 13.93, "r²SCAN-D4": 14.1, "B2GP-PLYP-D3(BJ)": 14.1, "CCSD(T)": 14.18}, {"member": "e⁻ + SiO(OH)2 → Si(OH)2⁺ + O + 2 e⁻ (X = OH, hydroxo)", "ωB97M-V": 14.74, "PBE0-D3(BJ)": 14.55, "r²SCAN-D4": 14.67, "B2GP-PLYP-D3(BJ)": 14.71, "CCSD(T)": 14.86}], "agreement": {"margin": 0.05, "all methods": {"on_each_member's_sign": {"agree": 7, "disagree": 0}, "on_each_pair's_order": {"agree": 21, "disagree": 0}}, "PBE0-D3(BJ) against ωB97M-V": {"on_each_member's_sign": {"agree": 7, "disagree": 0}, "on_each_pair's_order": {"agree": 21, "disagree": 0}, "mean_difference": -0.194, "mean_absolute_difference_as_percent_of_the_mean_size": 1.3, "mean_absolute_difference_in_changes_between_members_as_percent_of_their_mean_size": 5.9}, "r²SCAN-D4 against ωB97M-V": {"on_each_member's_sign": {"agree": 7, "disagree": 0}, "on_each_pair's_order": {"agree": 21, "disagree": 0}, "mean_difference": -0.0271, "mean_absolute_difference_as_percent_of_the_mean_size": 0.3, "mean_absolute_difference_in_changes_between_members_as_percent_of_their_mean_size": 7.3}, "B2GP-PLYP-D3(BJ) against ωB97M-V": {"on_each_member's_sign": {"agree": 7, "disagree": 0}, "on_each_pair's_order": {"agree": 21, "disagree": 0}, "mean_difference": -0.0286, "mean_absolute_difference_as_percent_of_the_mean_size": 0.2, "mean_absolute_difference_in_changes_between_members_as_percent_of_their_mean_size": 3.4}, "CCSD(T) against ωB97M-V": {"on_each_member's_sign": {"agree": 7, "disagree": 0}, "on_each_pair's_order": {"agree": 21, "disagree": 0}, "mean_difference": 0.0986, "mean_absolute_difference_as_percent_of_the_mean_size": 0.7, "mean_absolute_difference_in_changes_between_members_as_percent_of_their_mean_size": 5.4}}}, {"quantity": "the threshold at 0 K of dissociative attachment, with the electron on what remains, in eV", "methods_and_checks": ["A threshold is the least energy that an electron has to bring for the parts at rest, with no barrier or resonance calculated, and a negative one means that the step gives out energy. Single points in PySCF, in a triple-zeta basis with diffuse functions (quadruple zeta for CCSD(T)), on ωB97X-D3(BJ) structures, with a shared spin–orbit shift and, unless the value is vertical, zero-point energy. A member may never have been made. Each ion has the lowest form that any start reached. Other isomers weren't searched for, and may lie lower. Thresholds of attachment aren't checked against measurements."], "members": [{"member": "e⁻ + Si(O)H2 → SiH2⁻ + O (X = H)", "ωB97M-V": 5.21, "PBE0-D3(BJ)": 4.91, "r²SCAN-D4": 5.06, "B2GP-PLYP-D3(BJ)": 5.28, "CCSD(T)": 5.17}, {"member": "e⁻ + Si(O)Me2 → SiMe2⁻ + O (X = Me)", "ωB97M-V": 6.2, "PBE0-D3(BJ)": 5.93, "r²SCAN-D4": 6.09, "B2GP-PLYP-D3(BJ)": 6.19, "CCSD(T)": 6.09}, {"member": "e⁻ + SiOF2 → SiF2⁻ + O (X = F)", "ωB97M-V": 4.89, "PBE0-D3(BJ)": 4.66, "r²SCAN-D4": 4.92, "B2GP-PLYP-D3(BJ)": 4.96, "CCSD(T)": 4.98}, {"member": "e⁻ + SiOCl2 → SiCl2⁻ + O (X = Cl)", "ωB97M-V": 4.27, "PBE0-D3(BJ)": 4.03, "r²SCAN-D4": 4.28, "B2GP-PLYP-D3(BJ)": 4.3, "CCSD(T)": 4.3}, {"member": "e⁻ + SiOBr2 → SiBr2⁻ + O (X = Br)", "ωB97M-V": 4.0, "PBE0-D3(BJ)": 3.77, "r²SCAN-D4": 4.01, "B2GP-PLYP-D3(BJ)": 4.03, "CCSD(T)": 4.01}, {"member": "e⁻ + SiOI2 → SiI2⁻ + O (X = I)", "ωB97M-V": 3.7, "PBE0-D3(BJ)": 3.49, "r²SCAN-D4": 3.73, "B2GP-PLYP-D3(BJ)": 3.77, "CCSD(T)": 3.71}], "agreement": {"margin": 0.05, "all methods": {"on_each_member's_sign": {"agree": 6, "disagree": 0}, "on_each_pair's_order": {"agree": 15, "disagree": 0}}, "PBE0-D3(BJ) against ωB97M-V": {"on_each_member's_sign": {"agree": 6, "disagree": 0}, "on_each_pair's_order": {"agree": 15, "disagree": 0}, "mean_difference": -0.247, "mean_absolute_difference_as_percent_of_the_mean_size": 5.2, "mean_absolute_difference_in_changes_between_members_as_percent_of_their_mean_size": 3.5}, "r²SCAN-D4 against ωB97M-V": {"on_each_member's_sign": {"agree": 6, "disagree": 0}, "on_each_pair's_order": {"agree": 15, "disagree": 0}, "mean_difference": -0.03, "mean_absolute_difference_as_percent_of_the_mean_size": 1.2, "mean_absolute_difference_in_changes_between_members_as_percent_of_their_mean_size": 7.9}, "B2GP-PLYP-D3(BJ) against ωB97M-V": {"on_each_member's_sign": {"agree": 6, "disagree": 0}, "on_each_pair's_order": {"agree": 15, "disagree": 0}, "mean_difference": 0.0433, "mean_absolute_difference_as_percent_of_the_mean_size": 1.0, "mean_absolute_difference_in_changes_between_members_as_percent_of_their_mean_size": 3.3}, "CCSD(T) against ωB97M-V": {"on_each_member's_sign": {"agree": 6, "disagree": 0}, "on_each_pair's_order": {"agree": 15, "disagree": 0}, "mean_difference": -0.00167, "mean_absolute_difference_as_percent_of_the_mean_size": 1.0, "mean_absolute_difference_in_changes_between_members_as_percent_of_their_mean_size": 7.2}}}]}